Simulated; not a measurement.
{"material": "P6₃/mmc Ti₂InN(0001) on Fd-3m ZrMo₂(111)", "family": "joints between two conductors", "design": {"substrate": "ZrMo2", "film": "Ti2InN", "fit": 1}, "method": "One abrupt interface between two stoichiometric slabs in vacuum, at 0 K, with the film strained to the substrate. Each crystal was relaxed beforehand in r²SCAN+rVV10 in VASP. The learned potential PET-MAD ranked its faces and endings, and with D3 chose the arrangement, and but for a ferromagnet set the film's thinning and inner displacements and each slab's far face, which DFT holds as they are. r²SCAN+rVV10 in our DFT code (PAW, 480 eV, dipole correction) relaxed up to 6 Å on each side of the interface, and the same atoms of each slab alone, for up to three pairs of endings. The values are those of the pair with the highest work of separation less what its two cuts cost in the potential.", "check_against_measurements": {"summary": "The works were compared with published values for 30 pairs. The 6 pairs of solid elements, whose values rest on estimated surface energies, were 0.27 J/m² off (root mean square), but the 24 of a metal on a carbide, nitride or boride, mostly measured as liquid drops and then raised by 28% (the median by which the solid metals' calculated surface energies exceed their liquids' measured surface tensions), were 1.3 J/m² too high on average, and their differences hardly beat predicting none (1.15 against 1.26 J/m²). The work functions of 41 faces, nearly all of elements, were 0.31 eV off, and 0.11 eV too low on average. Works between other compounds, and the distance, are unchecked. About a fifth of the library was added after this comparison: most of its magnets, ordered alloys and semimetals, every crystal of over 24 atoms, and those with Pr, Nd or a noble gas.", "properties": {"work of separation": {"bar": "missed, with an error in a change of 1.18 J/m², against a bar of 0.45 and 1.44 for predicting no change", "least_change_taken_as_resolved": "1.45 J/m²"}, "contact potential": {"bar": "missed, with an error in a change of 0.41 eV, against a bar of 0.30 and 0.82 for predicting no change", "least_change_taken_as_resolved": "0.45 eV"}}}, "known_limit": "Where a line on other endings gives only their values, their warnings weren't printed. Such an ending may have a field, charge in its bands, next to no gap or rearranged atoms, as about half of those in a test of junctions did.", "warnings": ["Nothing tests whether the two crystals would react, or whether this interface could be grown. Other faces, endings or oxygen contents can give very different values."], "substrate": {"formula": "ZrMo2", "space_group": "Fd-3m", "lattice_lengths_A": [7.587, 7.587, 7.587], "face": "(111)", "cells_in_the_ending": 1, "outer_planes_before_relaxing": "Mo₃, Zr at 1.6 Å, Mo at 2.2 Å, Zr at 2.7 Å", "bare_work_function_eV": 4.73}, "film": {"formula": "Ti2InN", "space_group": "P6_3/mmc", "lattice_lengths_A": [3.065, 3.065, 13.999], "face": "(0001)", "cells_in_the_ending": 1, "outer_planes_before_relaxing": "Ti, N at 1.1 Å, Ti at 2.2 Å", "bare_work_function_eV": 4.89}, "fit": "3 cells of Ti₂InN(0001) on 1 of ZrMo₂(111), with [01-10] along [10-1], in 24.9 Å² and 42 atoms; the film is strained by +1.1% and +1.1% in the plane and −0.6% along its normal", "values": {"work_of_separation_J_per_m2": 5.69, "shortest_distance_across_A": 2.77, "contact_potential_eV": 0.16}, "standard_errors": {}, "definitions": {"work_of_separation_J_per_m2": "The energy to part the interface into two relaxed slabs, with the film still strained.", "shortest_distance_across_A": "The shortest distance between an atom of the substrate and one of the film.", "contact_potential_eV": "The film's work function less the substrate's, on the bare faces that join."}, "search": ["the learned potential PET-MAD, with D3's dispersion, relaxed 48 placings of 6 pairs of endings, and has a work of separation of 6.17 J/m² for this one", "ZrMo₂ ends, before relaxing and in one cell of its face, in Mo₃, Zr at 1.6 Å, Mo at 2.2 Å, Zr at 2.7 Å", "Ti₂InN ends, before relaxing and in one cell of its face, in Ti, N at 1.1 Å, Ti at 2.2 Å"], "other_endings": ["in the same DFT with ZrMo₂ ending in Zr, Mo at 0.5 Å, Zr at 1.1 Å, Mo₃ at 2.7 Å, which ranks 1.43 J/m² behind: contact potential +1.43 eV and work of separation 4.26 J/m²"], "bonding": "shortest distance across 2.77 Å (Ti–Mo, the film's atom first); contacts within 1.17 times their covalent radii and 0.7 Å of both atoms' shortest: Ti–Mo 48.1 per nm² at 2.77–3.34 Å, Ti–Zr 4.0 per nm² at 3.52 Å", "structure": {"cell_A": [[5.365, 0.0, 0.0], [-2.682, 4.646, 0.0], [0.0, 0.0, 38.4]], "symbols": "Zr Mo Zr Mo Mo Mo Zr Mo Zr Mo Mo Mo Zr Mo Zr Mo Mo Mo In Ti N Ti In Ti N Ti In Ti N Ti In Ti N Ti In Ti N Ti In Ti N Ti", "substrate_atoms": 18, "positions_from_the_learned_potential_A": [[2.69, 1.56, 6.74], [-2.68, 4.65, 7.21], [0.01, 3.1, 7.68], [4.03, 0.78, 9.28], [1.35, 0.78, 9.28], [2.69, 3.09, 9.28], [0.0, 3.1, 10.91], [2.68, 1.55, 11.44], [0.0, -0.0, 11.99], [1.34, 2.32, 13.62], [4.02, 2.32, 13.62], [-0.0, 4.64, 13.63], [2.68, 4.64, 15.25], [-0.0, 3.09, 15.79], [2.68, 1.55, 16.36], [-1.37, 3.87, 17.93], [1.36, 3.89, 17.93], [0.01, 1.52, 17.93], [-1.77, 3.07, 31.66], [2.69, 4.63, 29.21], [-0.89, 4.63, 28.12], [3.58, 3.09, 27.03], [2.69, 4.64, 24.69], [3.56, 3.06, 22.34], [1.8, 0.01, 21.28], [2.69, 4.63, 20.22], [0.91, 4.62, 31.66], [2.69, 1.53, 29.21], [4.47, 1.54, 28.12], [0.9, 4.63, 27.03], [2.69, 1.54, 24.69], [3.57, 0.02, 22.34], [4.45, 1.54, 21.28], [2.69, 1.54, 19.89], [0.91, 1.52, 31.66], [0.0, 3.08, 29.21], [1.79, 3.09, 28.12], [0.9, 1.54, 27.03], [0.0, 3.09, 24.69], [0.93, 1.53, 22.34], [1.81, 3.06, 21.28], [0.0, 3.08, 20.25]], "relaxed_positions_A": [[2.69, 1.56, 6.74], [-2.68, 4.65, 7.21], [0.01, 3.1, 7.68], [4.03, 0.78, 9.28], [1.35, 0.78, 9.28], [2.69, 3.09, 9.28], [0.0, 3.1, 10.91], [2.68, 1.55, 11.44], [0.0, 0.0, 11.99], [1.34, 2.32, 13.63], [4.02, 2.32, 13.63], [-0.0, 4.65, 13.63], [2.68, 4.65, 15.27], [-0.0, 3.1, 15.79], [2.68, 1.55, 16.41], [-1.36, 3.87, 17.96], [1.35, 3.88, 17.96], [0.01, 1.53, 17.96], [-1.77, 3.07, 31.77], [2.69, 4.63, 29.32], [-0.89, 4.63, 28.23], [3.58, 3.08, 27.14], [2.69, 4.64, 24.79], [3.56, 3.05, 22.41], [1.8, -0.0, 21.35], [2.68, 4.63, 20.27], [0.91, 4.62, 31.77], [2.69, 1.53, 29.32], [4.47, 1.53, 28.23], [0.9, 4.63, 27.14], [2.69, 1.54, 24.79], [3.56, 0.02, 22.41], [4.46, 1.54, 21.35], [2.68, 1.53, 19.93], [0.91, 1.52, 31.77], [0.0, 3.08, 29.32], [1.79, 3.08, 28.23], [0.9, 1.53, 27.14], [0.0, 3.09, 24.79], [0.94, 1.53, 22.42], [1.8, 3.07, 21.35], [0.0, 3.08, 20.3]], "largest_force_eV_per_A": 0.02}, "run_times": ["structure search with the learned potential PET-MAD and D3 (42 atoms): 106 s on 16 vCPUs (AMD EPYC).", "r²SCAN+rVV10 relaxation of a slab in our DFT code, 5 runs (18 to 42 atoms): 36 to 185 s each on 16 vCPUs (AMD EPYC, Intel Xeon).", "r²SCAN+rVV10 single point of a slab in our DFT code, 5 runs (18 to 42 atoms): 21 to 168 s each on 16 vCPUs (AMD EPYC)."]}